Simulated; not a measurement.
{"series": "added X (2.5 per nm², or 1/4 for each (1×1) cell of the unreconstructed face), on bare HfN(100)", "what_changes": "the halogen X", "about": "These values are gathered from the members' own records, and the series may have further members that aren't given here. A pair of members is compared in the methods that have both. The methods disagree on it if two put it in opposite orders, each by more than any stated margin, and it's otherwise too close to tell if one is within that margin. Signs are counted likewise. A percentage is null where the mean size is within the margin. Agreement between methods doesn't show that they're right.", "quantities": [{"quantity": "the mean energy of 1/2 X₂(g) → X(surface), in eV", "methods_and_checks": ["r²SCAN+rVV10, on the lowest structures that a search on learned potentials and DFT's relaxations found. A mean or a change counts from the starting surface. RPBE and rev-vdW-DF2 are single points on the r²SCAN+rVV10 structures and lattice, and of those only rev-vdW-DF2 has dispersion. The cell keeps the untreated lattice, so a modified layer can be strained. Energies have no zero-point, thermal or spin–orbit terms, and none is a barrier. These values haven't been checked against measurements."], "members": [{"member": "F", "note": "The added atoms lie on the surface, and break none of its back bonds.", "r²SCAN+rVV10": -5.55, "RPBE": -4.99, "rev-vdW-DF2": -5.16}, {"member": "Cl", "note": "The added atoms lie on the surface, and break none of its back bonds.", "r²SCAN+rVV10": -3.71, "RPBE": -3.08, "rev-vdW-DF2": -3.3}, {"member": "Br", "note": "The added atoms lie on the surface, and break none of its back bonds.", "r²SCAN+rVV10": -3.37, "RPBE": -2.71, "rev-vdW-DF2": -2.96}, {"member": "I", "note": "The added atoms lie on the surface, and break none of its back bonds.", "r²SCAN+rVV10": -2.91, "RPBE": -2.22, "rev-vdW-DF2": -2.53}], "agreement": {"margin": 0.03, "all methods": {"on_each_member's_sign": {"agree": 4, "disagree": 0}, "on_each_pair's_order": {"agree": 6, "disagree": 0}}, "RPBE against r²SCAN+rVV10": {"on_each_member's_sign": {"agree": 4, "disagree": 0}, "on_each_pair's_order": {"agree": 6, "disagree": 0}, "mean_difference": 0.635, "mean_absolute_difference_as_percent_of_the_mean_size": 16.3, "mean_absolute_difference_in_changes_between_members_as_percent_of_their_mean_size": 5.1}, "rev-vdW-DF2 against r²SCAN+rVV10": {"on_each_member's_sign": {"agree": 4, "disagree": 0}, "on_each_pair's_order": {"agree": 6, "disagree": 0}, "mean_difference": 0.398, "mean_absolute_difference_as_percent_of_the_mean_size": 10.2, "mean_absolute_difference_in_changes_between_members_as_percent_of_their_mean_size": 1.3}}}, {"quantity": "the change of the work function, in eV", "methods_and_checks": ["r²SCAN+rVV10, on the lowest structures that a search on learned potentials and DFT's relaxations found. A mean or a change counts from the starting surface. RPBE and rev-vdW-DF2 are single points on the r²SCAN+rVV10 structures and lattice, and of those only rev-vdW-DF2 has dispersion. The cell keeps the untreated lattice, so a modified layer can be strained. Energies have no zero-point, thermal or spin–orbit terms, and none is a barrier. These values haven't been checked against measurements."], "members": [{"member": "F", "r²SCAN+rVV10": 1.21, "RPBE": 1.29, "rev-vdW-DF2": 1.18}, {"member": "Cl", "r²SCAN+rVV10": 1.69, "RPBE": 1.79, "rev-vdW-DF2": 1.6}, {"member": "Br", "r²SCAN+rVV10": 1.95, "RPBE": 2.04, "rev-vdW-DF2": 1.83}, {"member": "I", "r²SCAN+rVV10": 2.1, "RPBE": 2.2, "rev-vdW-DF2": 1.94}], "agreement": {"margin": 0.03, "all methods": {"on_each_member's_sign": {"agree": 4, "disagree": 0}, "on_each_pair's_order": {"agree": 6, "disagree": 0}}, "RPBE against r²SCAN+rVV10": {"on_each_member's_sign": {"agree": 4, "disagree": 0}, "on_each_pair's_order": {"agree": 6, "disagree": 0}, "mean_difference": 0.0925, "mean_absolute_difference_as_percent_of_the_mean_size": 5.3, "mean_absolute_difference_in_changes_between_members_as_percent_of_their_mean_size": 2.4}, "rev-vdW-DF2 against r²SCAN+rVV10": {"on_each_member's_sign": {"agree": 4, "disagree": 0}, "on_each_pair's_order": {"agree": 6, "disagree": 0}, "mean_difference": -0.1, "mean_absolute_difference_as_percent_of_the_mean_size": 5.8, "mean_absolute_difference_in_changes_between_members_as_percent_of_their_mean_size": 14.3}}}, {"quantity": "the energy to take off HfX(g), in eV", "methods_and_checks": ["r²SCAN+rVV10. Each value is one local removal from the lowest structure that a search found, with ligands from within 5 Å. What stays behind was only relaxed, so a value is an upper bound, and can jump by several eV between members with the atom that was within reach and how well its hole heals. All the methods share those structures, so their agreement doesn't make such a jump a trend in etching. None has been checked against a measurement. RPBE and rev-vdW-DF2 are single points on the r²SCAN+rVV10 structures and lattice, and of those only rev-vdW-DF2 has dispersion. The cell keeps the untreated lattice, so a modified layer can be strained. Energies have no zero-point, thermal or spin–orbit terms, and none is a barrier."], "members": [{"member": "F", "note": "Bonds cut: 5 Hf–N. It had 1 of its 1 ligand already.", "r²SCAN+rVV10": 8.02, "RPBE": 6.59, "rev-vdW-DF2": 7.74}, {"member": "Cl", "note": "Bonds cut: 5 Hf–N. It had 1 of its 1 ligand already.", "r²SCAN+rVV10": 8.43, "RPBE": 6.89, "rev-vdW-DF2": 8.21}, {"member": "Br", "note": "Bonds cut: 5 Hf–N. It had 1 of its 1 ligand already.", "r²SCAN+rVV10": 8.54, "RPBE": 7.03, "rev-vdW-DF2": 8.35}, {"member": "I", "note": "Bonds cut: 5 Hf–N. It had 1 of its 1 ligand already.", "r²SCAN+rVV10": 8.74, "RPBE": 7.17, "rev-vdW-DF2": 8.59}], "agreement": {"margin": 0.03, "all methods": {"on_each_member's_sign": {"agree": 4, "disagree": 0}, "on_each_pair's_order": {"agree": 6, "disagree": 0}}, "RPBE against r²SCAN+rVV10": {"on_each_member's_sign": {"agree": 4, "disagree": 0}, "on_each_pair's_order": {"agree": 6, "disagree": 0}, "mean_difference": -1.51, "mean_absolute_difference_as_percent_of_the_mean_size": 17.9, "mean_absolute_difference_in_changes_between_members_as_percent_of_their_mean_size": 19.8}, "rev-vdW-DF2 against r²SCAN+rVV10": {"on_each_member's_sign": {"agree": 4, "disagree": 0}, "on_each_pair's_order": {"agree": 6, "disagree": 0}, "mean_difference": -0.21, "mean_absolute_difference_as_percent_of_the_mean_size": 2.5, "mean_absolute_difference_in_changes_between_members_as_percent_of_their_mean_size": 18.5}}}]}